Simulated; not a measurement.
{"formula": "RhZnAl4", "space_group": "I4_1/amd", "property": "optical response and colour of a metal", "method": {"name": "r²SCAN", "program": "dft", "known_error": "In our tests on 21 metals, its reflectance near 633 nm missed the measured one by 4 percentage points in the median, but by 19 to 28 in copper, TiN and AuAl₂, and in an earlier test by 38 in VN."}, "notes": ["The spectrum is that of independent particles, without local fields or spin–orbit coupling. The free electrons' damping isn't calculated, but taken as 0.1 eV. The transitions between bands are smeared by 0.1 eV, and their lifetimes, which would smooth peaks and dips, are left out.", "A reflectance is a flat surface's at normal incidence, and the colour is that of its mirror reflection in daylight. They and ε are means over polarisations. The film is free-standing and has that mean ε, and the sunlight is AM1.5G. The sphere is far smaller than the wavelength, and a value for a range is a mean over photon energy. The dip is the lowest clear local minimum from 390 to 750 nm, and its place is only rough.", "The lowest plasmon is taken as the first energy at which ε₁ rises through zero with an ε₂ under 2, or under 5 if that zero is sharp. The strongest peak of energy loss can lie far higher. Over 8 eV ε₁ often grazes zero, so the plasmon can be many eV wide, and another zero could have counted. Its energy hasn't been tested against measurement."], "structure": {"origin_choice": 2, "cell": {"a": 5.895, "c": 11.711}, "sites": [["Rh", "4a", 0, 0.75, 0.125], ["Zn", "4b", 0, 0.25, 0.375], ["Al", "16f", 0.2384, 0, 0]], "relaxed_in": "r²SCAN", "starting_structure": "a calculated one from the Alexandria database"}, "values": {"unscreened_plasma_energy_of_free_electrons_eV": 6.57, "polarisation_of_plasmon_and_onset": "none, as they are those of the mean ε", "lowest_plasmon_eV": 16.05, "interband_onset_eV": null, "reflectance_percent": {"450 nm": 45, "550 nm": 46, "633 nm": 69, "650 nm": 73}, "permittivity_at_633_nm": {"ε1": -8.4, "ε2": 6.8}, "dip_in_reflectance": {"wavelength_nm": 500, "reflectance_percent": 40}, "interband_ε2": {"0.5 eV": 101, "0.75 eV": 41, "1 eV": 25, "1.25 eV": 15, "1.5 eV": 8.1, "2 eV": 6.3, "3 eV": 16, "5 eV": 5.7}, "plasmonic_quality_−ε1/ε2_at_633_nm": 1.2, "colour_CIELAB": {"L*": 76, "a*": 15, "b*": 6, "C*": 16}, "sunlight_absorbed_by_an_opaque_piece_percent": 28, "daylight_through_a_10_nm_film_percent": 46, "width_of_hyperbolic_range_eV": 0.0, "absorption_of_a_small_sphere_in_water_um2_per_um3": {"400 to 700 nm": 22, "700 to 1350 nm": 2.4}, "mean_interband_ε2_from_800_to_2500_nm": 31}, "ground_state": {"method": "r²SCAN", "program": "dft", "energy_above_hull_meV_per_atom": 65, "magnetic_order": "none"}, "notes_on_the_results": {"notes": ["The free electrons' plasma energy is 6.57 eV (6.6 across c and 6.5 along c). The mean ε₁ first rises through zero at 2.41 eV, but with an ε₂ of 8.8 that is too damped to count as a plasmon. The lowest zero that is sharp, or has little loss, is the plasmon at 16.05 eV.", "Up to 8 eV, the mean ε₂ of the transitions between bands has a local peak of 16 at 3.0 eV. It is already over 1 at 0.3 eV, the lowest energy that is looked at, so no onset is given. A clear window, in which it stays under 1 just above the plasmon, is looked for only where the plasmon lies under 5 eV.", "Between 0.5 and 5 eV, a small sphere of it in water absorbs with its most prominent peak at 2.18 eV, where its cross-section for each volume is 32 μm² per μm³ and ε is −3.4 + 7.1i for the polarisation that absorbs most. By 5 eV that cross-section has risen further, to 93. The sphere's plasmon needs ε₁ near −3.5 and a small ε₂.", "From 2.36 eV to 2.51 eV, ε₁ is negative for one polarisation and positive for another. But to count as hyperbolic it has to be larger in size than ε₂ in both, and no such range is 0.05 eV wide. Within that stretch it comes nearest at 2.44 eV, where ε is 1.2 + 9.2i across c and −1.2 + 8.8i along c."]}, "run_times": {"this_property": ["r²SCAN single point with independent-particle optics (12 atoms, 288 k-points, 144-point k-mesh for the optics, 114 bands, k·p interpolation between the k-points): 75 s on 4 vCPUs (Intel Xeon)."]}}